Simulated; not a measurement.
{"formula": "Zr3Rh7Si4", "space_group": "C2/m", "property": "relaxed structure and formation energy", "method": {"name": "r²SCAN", "program": "dft", "known_error": "On alloys and other crystals with few anions or none in our tests, it missed measured formation enthalpies by 0.05 eV per atom and volumes by 1.5% on average. Its competing phases and elements may have used any of our builds. Put on one zero, their energies agreed within 0.13 meV per atom in nine of ten, but about one magnetic run in fifty ended in another state."}, "notes": ["A learned potential took the relaxation's first steps, and DFT finished it. No distortion of lower symmetry was looked for, except any that an order of spins or orbitals brings, so the crystal may be unstable against one.", "The hull is built from a list of measured and predicted phases of these elements, in the same method. Most of those were relaxed by a learned potential and then loosely by DFT, which in a few left the potential's cell as it was.", "In our tests the cohesive energies of 22 transition metals missed by 0.4 eV per atom on average, and a compound carries its elements' errors in proportion.", "The states at the Fermi level are averaged over about 0.1 eV.", "A label such as Zr1 counts that element's sites, in the structure's order.", "The formation energy is relative to ω-Zr (lower in r²SCAN than its usual form), fcc Rh and diamond Si.", "Our list of phases has no other structure of this formula, so none was compared."], "structure": {"cell": {"a": 14.673, "b": 3.893, "c": 8.95, "beta": 124.12}, "sites": [["Zr", "2a", 0, 0, 0], ["Zr", "4i", 0.3288, 0, 0.335], ["Rh", "2c", 0, 0, 0.5], ["Rh", "4i", 0.1652, 0, 0.4273], ["Rh", "4i", 0.3045, 0, 0.9583], ["Rh", "4i", 0.4937, 0, 0.7211], ["Si", "4i", 0.1118, 0, 0.8352], ["Si", "4i", 0.3345, 0, 0.7282]], "relaxed_in": "r²SCAN", "before_relaxation": {"source": "a calculated one from the Alexandria database", "space_group": "C2/m", "cell": {"a": 14.779, "b": 3.917, "c": 9.017, "beta": 124.15}, "sites": [["Zr", "2a", 0, 0, 0], ["Zr", "4i", 0.3281, 0, 0.3334], ["Rh", "2c", 0, 0, 0.5], ["Rh", "4i", 0.1653, 0, 0.428], ["Rh", "4i", 0.3044, 0, 0.9584], ["Rh", "4i", 0.4936, 0, 0.7212], ["Si", "4i", 0.1113, 0, 0.835], ["Si", "4i", 0.335, 0, 0.7293]]}}, "values": {"formation_energy_eV_per_atom": -1.056, "energy_above_hull_meV_per_atom": 0, "cohesive_energy_eV_per_atom": 6.33, "band_gap_eV": 0.0, "states_at_fermi_level_per_eV_per_atom": 0.47, "unenhanced_sommerfeld_coefficient_mJ_per_K2_per_mol_of_atoms": 1.11, "density_g_per_cm3": 8.68, "volume_Å3_per_atom": 15.12, "magnetic_order": "none", "dimensions_of_bonding": 3, "is_polar": false, "nearest_neighbours_Å": {"Rh–Si": 2.34, "Zr–Si": 2.75, "Zr–Rh": 2.85}, "neighbours": {"Zr1": "6 Si (2 at 2.75 and 4 at 3.00 Å) and 10 Rh (4 at 3.13, 2 at 3.18 and 4 at 3.31 Å)", "Zr2": "10 Rh at 2.85 to 3.18 Å and 4 Si at 2.89 Å", "Rh1": "2 Si at 2.48 Å (180° apart), 6 Rh (4 at 2.81 and 2 at 2.84 Å) and 4 Zr at 2.85 Å [cuboctahedron]", "Rh2 and Rh4": "3 Si at 2.37 to 2.43 Å, 5 Rh at 2.73 to 2.84 Å and 4 Zr at 2.85 to 3.18 Å", "Rh3": "4 Si (1 at 2.34, 1 at 2.39 and 2 at 2.48 Å), 3 Rh (1 at 2.73 and 2 at 2.87 Å) and 5 Zr (2 at 2.96, 1 at 3.18 and 2 at 3.31 Å)", "Si1": "6 Rh (1 at 2.39, 2 at 2.42 and 3 at 2.48 Å) and 3 Zr (1 at 2.75 and 2 at 2.89 Å)", "Si2": "5 Rh at 2.34 to 2.43 Å and 4 Zr (2 at 2.89 and 2 at 3.00 Å)"}, "shortest_distances_of_other_pairs_Å": {"Si–Si": 3.89, "Zr–Zr": 3.89}, "lowest_mixture_of_other_formulas": [{"formula": "ZrRh4Si2", "space_group": "Pnma", "share_of_atoms": 0.583, "formation_energy_eV_per_atom": -0.997, "structure_is_by_analogy": true}, {"formula": "ZrRhSi", "space_group": "Pnma", "share_of_atoms": 0.321, "formation_energy_eV_per_atom": -1.159, "structure_is_by_analogy": true}, {"formula": "Zr2Rh5Si", "space_group": "Pbam", "share_of_atoms": 0.095, "formation_energy_eV_per_atom": -0.973, "structure_is_by_analogy": true}], "energy_above_that_mixture_meV_per_atom": -9}, "notes_on_the_results": {"notes": ["The relaxed crystal is itself among the listed phases, one from Alexandria.", "No lower state came from starting with parallel spins."]}, "run_times": {"relaxation_and_ground_state": ["The learned potential PET-MAD, first guess at the structure, which DFT may not use (14 atoms): 11 s on 4 vCPUs (AMD EPYC).", "r²SCAN single point, 2 runs (14 atoms): 14 s (160 k-points, light settings) and 18 s (48 k-points, spin-polarised) on 4 vCPUs (AMD EPYC).", "r²SCAN single point, 3 runs (14 atoms): from 10 s (160 k-points, spin-polarised, light settings) to 16 s (432 k-points) on 16 vCPUs (AMD EPYC), summing to 38 s.", "r²SCAN relaxation (14 atoms, 200 k-points, 5 steps): 17 s on 16 vCPUs (AMD EPYC).", "r²SCAN single point with band energies (14 atoms, 240 k-points, bands at 315 k-points): 19 s on 16 vCPUs (AMD EPYC).", "Together these used 23 vCPU-minutes."]}}